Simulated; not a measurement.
{"formula": "LiC5H3O4N2·H2O", "space_group": "P1", "property": "large polarons", "method": {"name": "r²SCAN+rVV10, by Fröhlich's model and Feynman's solution of it, from the band masses, the Born charges and the vibrations at Γ, with the response to a field in r²SCAN", "program": "dft", "known_error": "In our tests on six simple semiconductors and halides, the electrons' coupling lay within 20% of the value that follows from measurements in five (listed by Devreese, arXiv:cond-mat/0004497) and was half of it in CuCl (whose measured phonon we took from memory), and holes, edges of d or f bands and compounds of Pb, Bi or Po weren't tested."}, "notes": ["Masses are in electron masses, at the polar phonons' energy from each band edge, and α is the Fröhlich coupling. The model leaves out short-range forces, which can trap a carrier whatever its α.", "Here k is in the reciprocal vectors of the cell that is given.", "The remaining notes are on the crystal's structure and ground state.", "The gap in r²SCAN+rVV10 is typically 20 to 30% too narrow, by our tests."], "structure": {"cell": {"a": 4.912, "b": 5.221, "c": 6.661, "alpha": 88.79, "beta": 78.18, "gamma": 78.93}, "sites": [["Li", "1a", 0.0007, 0.0003, 0.0029], ["C", "1a", 0.3885, 0.2966, 0.741], ["C", "1a", 0.6463, 0.2141, 0.387], ["C", "1a", 0.7614, 0.5241, 0.6031], ["C", "1a", 0.8115, 0.4026, 0.4173], ["C", "1a", 0.9214, 0.7272, 0.6542], ["O", "1a", 0.1267, 0.7713, 0.5199], ["O", "1a", 0.1964, 0.2592, 0.8818], ["O", "1a", 0.3054, 0.7877, 0.1178], ["O", "1a", 0.6753, 0.0913, 0.2235], ["O", "1a", 0.8339, 0.8317, 0.8277], ["N", "1a", 0.4446, 0.1701, 0.5542], ["N", "1a", 0.5569, 0.4699, 0.7596], ["H", "1a", 0.232, 0.7457, 0.2608], ["H", "1a", 0.3216, 0.0331, 0.5415], ["H", "1a", 0.4466, 0.8915, 0.1306], ["H", "1a", 0.5104, 0.5739, 0.8962], ["H", "1a", 0.9727, 0.4434, 0.2906]], "relaxed_in": "r²SCAN+rVV10", "starting_structure": "a measured one from the Crystallography Open Database"}, "values": {"electron_frohlich_coupling": 3.76, "electron_polaron_binding_meV": 314, "electron_polaron_mass_m_e": null, "hole_frohlich_coupling": 5.35, "hole_polaron_binding_meV": null, "hole_polaron_mass_m_e": null, "mean_longitudinal_polar_phonon_meV": 81}, "ground_state": {"method": "r²SCAN+rVV10", "program": "dft", "energy_above_hull_meV_per_atom": 84, "magnetic_order": "none"}, "notes_on_the_results": {"notes": ["ε∞ is 2.69 and ε₀ is 4.04, and 1/ε∞ − 1/ε₀, as a mean over directions, is 0.124. The longitudinal polar modes that screen most lie between 24 and 220 meV. One mean stands for them only roughly.", "Electrons, at the zone-boundary point k = (0, 0.5, 0): the conductivity mass is 3.0, and α uses ⟨√m⟩² = 4.2. Summed over the polar modes, α is 3.76, and with a mean phonon of 79 meV the length √(ħ/2mω) is 3.4 Å. The polaron is bound by 314 meV, and its mass is 11. With the band's anisotropy, the coupling adds to the polaron's mass, to first order, as α = 5.78 would in a round band. By direction and band, the masses run from about 0.93 to 22 or more, so one mass stands for them only roughly. The polaron's mass counts as no value, since at so strong a coupling it rises steeply with any error in α, and the carrier may trap itself. Many carriers would lie further from the edge than the band was followed, so the conductivity mass and the polaron's mass are rough.", "Holes, at a point near k = (0.3, 0.53, −0.2): the conductivity mass is 9.3, and α uses ⟨√m⟩² = 8.8. Summed over the polar modes, α is 5.35, and with a mean phonon of 80 meV the length √(ħ/2mω) is 2.3 Å. The polaron is bound by 463 meV, and its mass is 63. With the band's anisotropy, the coupling adds to the polaron's mass, to first order, as α = 6.93 would in a round band. By direction and band, the masses run from about 3.3 to 32 or more, so one mass stands for them only roughly. The polaron's binding and mass count as no value, and α is rough, since the length is too short for a model that treats the crystal as a continuum. Many carriers would lie further from the edge than the band was followed, so the conductivity mass and the polaron's mass are rough.", "Each band within 0.12 eV of an edge is calculated out to 0.4 Å⁻¹ from it, and interpolated smoothly between the calculated directions. The conductivity mass is from the carriers' mean squared speed in those bands, by Boltzmann's weights. Their kT is set to two fifths of the phonons' energy, so that a parabolic band's current would be carried at that energy.", "For the coupling and the range of masses, a band is taken as a parabola in each direction, which understates α and the polaron's mass where it flattens further out. Where it doesn't reach the phonons' energy, the parabola is fitted where it comes nearest to that, and is rough. In the coupling, a split-off band counts by its Boltzmann factor at 300 K, or is left out if it's over 0.04 eV away and flat in some direction. A polaron's mass is the conductivity mass times the factor that Feynman's whole solution gives for the ellipsoid that best fits its band."]}, "run_times": {"this_property": ["r²SCAN+rVV10 finite-difference Γ-point phonons with their ground state (18 atoms, 60 k-points): 1.8 min on 16 vCPUs (AMD EPYC).", "r²SCAN DFPT permittivity and Born charges with their ground state (18 atoms, 60 k-points, further k-points of its own for the field's response): 13 s on 16 vCPUs (AMD EPYC).", "r²SCAN+rVV10 single point with band energies, 2 runs (18 atoms, 60 k-points): 9 s (bands at 189 k-points) and 17 s (bands at 393 k-points) on 16 vCPUs (Intel Xeon).", "r²SCAN+rVV10 single point with band energies (18 atoms, 60 k-points, bands at 1 k-point): 9 s on 4 vCPUs (Intel Xeon).", "Together these used 40 vCPU-minutes."]}}